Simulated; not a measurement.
{"formula": "Pd8AlBi2", "space_group": "C2/m", "property": "plasma frequency and Fermi velocity", "method": {"name": "r²SCAN", "program": "The DFT code and BoltzTraP2 26.3.1", "known_error": "In our tests on 28 metals, its plasma frequencies missed the measured ones by 13% in the median and were mostly too high, most of all in the magnets Fe and FeSn, at 1.7 and 2.6 times the measured."}, "notes": ["BoltzTraP2 interpolated the bands from 908 irreducible k-points. The sums over the Fermi surface are at 300 K, without spin–orbit coupling. The plasma frequency is Drude's, unscreened. All electrons are taken to have one mean free path λ, which isn't calculated. Correlations that make electrons heavier are left out."], "values": {"plasma_frequency_eV": 4.13, "rms_fermi_velocity_1e5_m_per_s": 5.68, "resistivity_times_mean_free_path_1e-16_ohm_m2": 17.3, "lowest_plasma_frequency_eV": 3.94, "highest_plasma_frequency_eV": 4.39, "resistivity_times_mean_free_path_along_best_axis_1e-16_ohm_m2": 15.3, "resistivity_times_mean_free_path_along_worst_axis_1e-16_ohm_m2": 19.1}, "structure": {"cell": {"a": 14.837, "b": 4.22, "c": 6.195, "beta": 106.42}, "sites": [["Pd", "4i", 0.0806, 0, 0.4307], ["Pd", "4i", 0.1628, 0, 0.9261], ["Pd", "4i", 0.3446, 0, 0.7913], ["Pd", "4i", 0.4713, 0, 0.2233], ["Al", "2a", 0, 0, 0], ["Bi", "4i", 0.3043, 0, 0.3326]], "relaxed_in": "r²SCAN", "starting_structure": "a calculated one from the Alexandria database"}, "ground_state": {"method": "r²SCAN", "program": "dft", "energy_above_hull_meV_per_atom": 41, "magnetic_order": "none"}, "notes_on_the_results": {"notes": ["The plasma frequency is 4.39 eV along b, 4.04 at 7° from the normal to the ab plane and 3.94 at 7° from a, with a root mean square of 4.13. On their own k-mesh, these sums have 0.34 states per eV and atom at the Fermi level.", "The resistivity times λ is 15.3 × 10⁻¹⁶ Ω m² along b, 17.9 at 25° from [10−1] and 19.1 at 20° from [101], with a harmonic mean of 17.3."]}, "run_times": {"this_property": ["r²SCAN single point with band energies, 5 runs (11 atoms, 240 k-points): from 17 s (bands at 124 k-points) to 39 s (bands at 908 k-points) on 16 vCPUs (Intel Xeon), summing to 2.5 min.", "BoltzTraP2, band interpolation and Boltzmann transport, 3 runs (11 atoms, 5 bands): from 5 s (124 irreducible k-points) to 7 s (908 irreducible k-points) on 4 vCPUs (Intel Xeon), summing to 18 s.", "Together these used 40 vCPU-minutes."]}}